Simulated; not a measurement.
{"material": "amorphous Sb₄₇Se₅₃", "family": "selector and phase-change alloys", "design": {"base": "Se", "second": "Sb", "second_percent": 47, "third": null, "third_percent": 0, "fourth": null, "fourth_percent": 0}, "nominal_atomic_percent": {"Sb": 47.0, "Se": 53.0}, "method": "One cell of this glass, which learned potentials quenched from the melt and DFT then relaxed. One cell's values scatter about the glass's. The melts were cooled under a load, which was chosen to bring six trial glasses near their measured densities. So fast a quench leaves more disorder than a real glass has, and the composition may really crystallise or unmix. VASP then calculated the cells in r²SCAN+rVV10 at one k-point, without spin. A learned potential proposes how the ions follow a strain or a field, and directions in which it slides are pinned. That can leave one cell's modulus a fifth too high. The moduli are Voigt's averages, an upper bound. Neighbours are counted within 0.4 Å of the sum of their covalent radii but not across four-membered rings, and their means are over the atoms. The mean bond length averages each kind of bond's median. The formation energy is from the elements' crystals and molecules, with no correction. The electrons' responses are plain r²SCAN's. The spectrum is of independent electrons on a finer mesh, with the empty bands raised by HSE06's shift. Tauc's line is fitted where α is 100,000 to 400,000 per cm. The index is at 1550 nm, from that spectrum alone. The index leaves out the defects' absorption, below the Tauc gap or under 0.25 eV in r²SCAN. A nearly gapless cell's index can be a fifth from the others'.", "check_against_measurements": {"summary": "Against measurements on chalcogenide films and glasses, this method's mean error, and its root-mean-square error in a change, were: density 3% low and 4% (32 cases, and 1 with no value); Young's modulus 14% low and 20% (32 cases); index 7% high and 11% (18 cases); dielectric constant κ 4% high and 24% (8 cases, and 2 with no value); Tauc gap 22% low and 29% (27 cases). Over amorphous materials of all sorts, they were 1% high and 2% for 50 bond lengths, and 1% high and 13% for 53 coordination numbers. Between like materials the Tauc gap did no better than predicting no change. There were too few cases to judge dielectric constant κ. No formation energy or thermal conductivity was compared.", "properties": {"density": {"bar": "met", "least_change_taken_as_resolved": "10%"}, "Young's modulus": {"bar": "missed, with an error in a change of 20%, against a bar of 13% and 44% for predicting no change", "least_change_taken_as_resolved": "22%"}, "refractive index": {"bar": "missed, with an error in a change of 11%, against a bar of 3.5% and 22% for predicting no change", "least_change_taken_as_resolved": "13%"}, "mean bond length": {"bar": "missed, with an error in a change of 2.7% among films, against a bar of 2% and 22% for predicting no change", "least_change_taken_as_resolved": "4%"}, "mean coordination number": {"bar": "missed, with an error in a change of 13% (15% among films), against a bar of 10% and 69% for predicting no change", "least_change_taken_as_resolved": "17%"}}, "failed": {"Tauc gap, between like materials": "an error in a change of 29%, against a bar of 9% and 24% for predicting no change"}}, "atoms_in_the_cell": {"Sb": 46, "Se": 52}, "density_g_per_cm3": 5.353, "youngs_modulus_gpa": 23.125, "mean_coordination": 2.531, "mean_bond_length_angstrom": 2.677, "formation_energy_ev_per_atom": -0.158, "static_dielectric_constant": 26.647, "refractive_index": 3.583, "tauc_gap_ev": 1.167, "bulk_modulus_gpa": 18.224, "shear_modulus_gpa": 8.974, "electronic_dielectric_constant": 11.888, "hse06_gap_between_levels_at_gamma_ev": 1.281, "failures": [], "structure_from_the_learned_potential": {"cubic_cell_side_angstrom": 14.328, "positions_angstrom": {"Sb": [[3.256, 1.201, 11.1], [4.64, 4.301, 0.286], [6.14, 6.904, 3.057], [2.342, 5.47, 3.392], [8.552, 9.641, 1.892], [8.277, 10.343, 13.445], [10.806, 8.065, 6.661], [0.865, 9.654, 9.665], [3.29, 13.138, 13.652], [11.799, 5.117, 13.291], [10.913, 11.318, 2.055], [9.701, 0.758, 6.453], [4.894, 3.558, 7.587], [0.327, 6.824, 6.572], [9.327, 7.789, 12.593], [8.783, 4.626, 7.093], [5.216, 2.283, 3.662], [4.645, 11.25, 8.841], [7.259, 12.483, 9.074], [14.002, 12.391, 4.116], [13.691, 13.897, 9.771], [9.847, 5.298, 3.137], [12.923, 7.687, 2.526], [0.668, 0.026, 6.013], [13.159, 7.928, 10.97], [8.37, 0.927, 11.558], [12.872, 3.214, 5.548], [7.733, 9.772, 5.735], [3.762, 8.86, 5.659], [0.807, 2.949, 13.865], [5.697, 9.226, 13.944], [11.534, 11.689, 11.853], [10.361, 6.3, 8.933], [12.095, 11.609, 6.15], [4.004, 12.46, 3.595], [12.43, 0.296, 3.071], [5.651, 0.142, 7.642], [4.935, 9.102, 11.097], [11.834, 2.812, 9.938], [7.26, 12.149, 2.832], [6.82, 5.594, 11.226], [11.738, 1.262, 13.411], [8.05, 2.021, 1.006], [1.045, 11.584, 0.265], [1.347, 7.636, 13.918], [2.409, 4.403, 8.856]], "Se": [[12.761, 1.035, 7.066], [11.081, 13.263, 9.826], [11.462, 3.224, 0.78], [0.996, 0.744, 12.54], [9.488, 2.363, 8.586], [1.505, 4.363, 6.359], [13.816, 4.15, 11.91], [10.376, 2.558, 4.687], [6.804, 2.43, 13.055], [3.142, 12.939, 10.726], [14.312, 2.07, 3.652], [13.383, 8.85, 13.395], [1.98, 1.777, 8.897], [8.383, 6.669, 4.811], [7.153, 4.121, 2.311], [6.749, 13.253, 11.499], [5.789, 1.994, 9.515], [2.11, 9.451, 1.313], [3.668, 0.393, 4.79], [13.088, 9.361, 7.153], [6.547, 5.507, 8.104], [9.578, 14.152, 13.598], [3.764, 6.583, 1.382], [5.8, 9.109, 7.445], [7.222, 12.278, 5.523], [2.047, 13.328, 2.006], [1.21, 7.847, 4.297], [4.4, 6.527, 11.052], [12.226, 6.023, 4.4], [2.168, 7.649, 8.239], [2.75, 4.267, 12.76], [6.05, 0.582, 1.904], [9.56, 13.429, 2.788], [10.894, 10.053, 4.32], [3.206, 2.877, 1.941], [7.222, 1.51, 5.982], [5.336, 11.768, 0.162], [12.511, 4.81, 8.437], [10.544, 7.107, 1.344], [2.446, 9.558, 11.794], [0.002, 5.888, 1.225], [10.115, 3.925, 11.573], [7.347, 6.374, 13.711], [11.13, 9.47, 10.522], [7.89, 7.837, 10.363], [13.137, 14.057, 0.628], [0.31, 12.442, 7.849], [4.592, 5.738, 4.842], [2.867, 11.355, 5.69], [5.254, 9.356, 3.546], [9.353, 9.931, 7.77], [14.1, 11.874, 11.45]]}}, "structure_relaxed_by_dft": {"cubic_cell_side_angstrom": 14.441, "positions_angstrom": {"Sb": [[3.112, 1.448, 11.329], [4.488, 4.446, 0.2], [6.265, 6.98, 3.017], [2.437, 5.465, 3.421], [8.666, 9.606, 1.824], [8.228, 10.293, 13.505], [10.839, 8.184, 6.773], [0.897, 9.724, 9.768], [3.239, 13.126, 13.955], [11.506, 4.975, 13.304], [11.137, 11.079, 1.945], [9.665, 1.055, 6.146], [5.015, 3.334, 7.572], [0.492, 6.865, 6.736], [9.626, 7.903, 12.651], [8.856, 4.676, 7.106], [5.346, 2.443, 3.627], [4.089, 12.032, 8.891], [6.811, 12.074, 9.952], [14.141, 12.503, 4.214], [13.97, 13.895, 9.891], [10.086, 5.599, 3.044], [13.26, 7.825, 2.66], [0.763, 0.08, 6.036], [13.308, 8.024, 11.146], [8.102, 0.963, 11.54], [13.17, 3.266, 5.633], [7.838, 9.974, 5.702], [3.991, 9.008, 5.718], [0.615, 3.048, 14.156], [5.644, 9.121, 13.879], [11.613, 11.792, 11.895], [10.462, 6.341, 9.066], [12.249, 11.733, 6.283], [4.134, 12.666, 3.774], [12.538, 0.328, 3.21], [5.981, 13.95, 7.789], [4.937, 8.873, 11.045], [11.917, 2.744, 9.776], [7.526, 12.231, 2.521], [7.179, 5.401, 11.453], [11.684, 1.182, 13.467], [8.0, 2.014, 0.94], [0.929, 11.627, 0.441], [1.38, 7.709, 14.12], [2.696, 4.554, 8.986]], "Se": [[12.867, 1.033, 7.03], [11.314, 13.418, 9.896], [11.314, 3.133, 0.731], [1.064, 0.784, 12.925], [9.519, 2.357, 8.483], [1.783, 4.519, 6.518], [13.666, 4.043, 12.121], [10.701, 2.96, 4.687], [6.736, 2.565, 13.131], [2.752, 13.321, 10.782], [0.141, 1.975, 3.743], [13.558, 9.022, 13.544], [1.624, 2.197, 9.339], [8.438, 6.79, 4.726], [7.043, 4.098, 2.187], [6.292, 13.61, 11.964], [5.574, 1.538, 9.417], [2.066, 9.525, 1.445], [3.701, 0.428, 4.962], [13.168, 9.398, 7.209], [6.59, 5.297, 8.269], [9.433, 14.293, 13.522], [3.742, 6.703, 1.441], [5.849, 9.759, 7.447], [7.402, 12.487, 5.14], [2.122, 13.416, 2.028], [1.278, 7.826, 4.43], [4.712, 6.305, 11.692], [12.318, 6.131, 4.417], [2.311, 7.921, 8.314], [2.45, 4.412, 12.943], [6.091, 0.549, 2.006], [9.899, 13.338, 2.31], [10.999, 10.191, 4.376], [3.184, 2.942, 1.887], [7.359, 2.139, 5.777], [5.188, 11.537, 0.3], [12.589, 4.815, 8.363], [10.947, 7.391, 1.303], [2.564, 9.603, 11.85], [0.1, 5.965, 1.323], [10.101, 3.72, 11.454], [8.171, 6.024, 13.835], [11.323, 9.577, 10.511], [8.114, 7.7, 10.475], [13.057, 14.15, 0.714], [0.288, 12.483, 7.849], [4.766, 5.706, 4.754], [2.682, 11.28, 5.429], [5.441, 9.426, 3.558], [9.424, 10.133, 7.8], [14.198, 11.948, 11.647]]}}, "run_times": ["melt and quench on a learned NEP in LAMMPS, and an anneal on PET-MAD-S 1.6, 6 runs (98 to 102 atoms): 684 to 1,427 s each on 4 vCPUs (AMD EPYC, Intel Xeon).", "r²SCAN+rVV10 relaxation in VASP, 5 runs (98 to 102 atoms): 495 to 1,162 s each on 16 vCPUs (AMD EPYC, Intel Xeon).", "r²SCAN response to a field in VASP, 3 runs (98 to 102 atoms): 1,680 to 2,745 s each on 16 vCPUs (AMD EPYC).", "r²SCAN+rVV10 force constants in VASP, 3 runs (98 to 102 atoms): 375 to 525 s each on 16 vCPUs (AMD EPYC, Intel Xeon).", "r²SCAN+rVV10 elastic constants in VASP, 5 runs (98 to 102 atoms): 613 to 961 s each on 16 vCPUs (AMD EPYC, Intel Xeon).", "HSE06 levels in VASP, 3 runs (98 to 102 atoms): 153 to 184 s each on 16 vCPUs (AMD EPYC, Intel Xeon).", "r²SCAN optical spectrum in VASP, 3 runs (98 to 102 atoms): 559 to 777 s each on 16 vCPUs (AMD EPYC)."]}